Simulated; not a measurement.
{"formula": "Pt9In2Sb", "space_group": "P4/mmm", "property": "optical response and colour of a metal", "method": {"name": "r²SCAN", "program": "dft", "known_error": "In our tests on 21 metals, its reflectance near 633 nm missed the measured one by 4 percentage points in the median, but by 19 to 28 in copper, TiN and AuAl₂, and in an earlier test by 38 in VN."}, "notes": ["The spectrum is that of independent particles, without local fields or spin–orbit coupling. The free electrons' damping isn't calculated, but taken as 0.1 eV. The transitions between bands are smeared by 0.1 eV, and their lifetimes, which would smooth peaks and dips, are left out.", "A reflectance is a flat surface's at normal incidence, and the colour is that of its mirror reflection in daylight. They and ε are means over polarisations. The film is free-standing and has that mean ε, and the sunlight is AM1.5G. The sphere is far smaller than the wavelength, and a value for a range is a mean over photon energy.", "The lowest plasmon is taken as the first energy at which ε₁ rises through zero with an ε₂ under 2, or under 5 if that zero is sharp. The strongest peak of energy loss can lie far higher. Over 8 eV ε₁ often grazes zero, so the plasmon can be many eV wide, and another zero could have counted. Its energy hasn't been tested against measurement."], "structure": {"cell": {"a": 4.023, "c": 12.075}, "sites": [["Pt", "1a", 0, 0, 0], ["Pt", "2e", 0, 0.5, 0.5], ["Pt", "2g", 0, 0, 0.3331], ["Pt", "4i", 0, 0.5, 0.1673], ["In", "2h", 0.5, 0.5, 0.3369], ["Sb", "1c", 0.5, 0.5, 0]], "relaxed_in": "r²SCAN", "starting_structure": "a calculated one from the Alexandria database"}, "values": {"unscreened_plasma_energy_of_free_electrons_eV": 2.54, "least_unscreened_plasma_energy_over_polarisations_eV": 2.47, "polarisation_of_plasmon_and_onset": "none, as they are those of the mean ε", "lowest_plasmon_eV": 22.36, "interband_onset_eV": null, "reflectance_percent": {"450 nm": 59, "550 nm": 65, "633 nm": 64, "650 nm": 64}, "permittivity_at_633_nm": {"ε1": 5.3, "ε2": 45}, "interband_ε2": {"0.5 eV": 18, "0.75 eV": 24, "1 eV": 29, "1.25 eV": 41, "1.5 eV": 41, "2 eV": 44, "3 eV": 19, "5 eV": 7.0}, "colour_CIELAB": {"L*": 84, "a*": -1, "b*": 5, "C*": 5}, "sunlight_absorbed_by_an_opaque_piece_percent": 39, "daylight_through_a_10_nm_film_percent": 11, "width_of_hyperbolic_range_eV": 0.0, "absorption_of_a_small_sphere_in_water_um2_per_um3": {"400 to 700 nm": 10, "700 to 1350 nm": 2.3}, "mean_interband_ε2_from_800_to_2500_nm": 31}, "ground_state": {"method": "r²SCAN", "program": "dft", "energy_above_hull_meV_per_atom": 16, "magnetic_order": "none"}, "notes_on_the_results": {"notes": ["The free electrons' plasma energy is 2.54 eV (2.6 across c and 2.5 along c). The mean ε₁ first rises through zero at 0.38 eV, but with an ε₂ of 31 that is too damped to count as a plasmon. The lowest zero that is sharp, or has little loss, is the plasmon at 22.36 eV.", "Up to 8 eV, the mean ε₂ of the transitions between bands has local peaks of 45 at 1.8 eV and 7.7 at 6.2 eV. It is already over 1 at 0.3 eV, the lowest energy that is looked at, so no onset is given. A clear window, in which it stays under 1 just above the plasmon, is looked for only where the plasmon lies under 5 eV.", "The absorption of a small sphere of it in water has no strong, clear peak between 0.5 and 5 eV, but rises to 66 μm² per μm³ by 5 eV. The sphere's plasmon needs ε₁ near −3.5 and a small ε₂.", "From 6.13 eV to 6.56 eV, ε₁ is negative for one polarisation and positive for another, and that is the widest of several such stretches. But to count as hyperbolic it has to be larger in size than ε₂ in both, and no such range is 0.05 eV wide. Within that stretch it comes nearest at 6.31 eV, where ε is 0.24 + 7.5i across c and −0.25 + 7.5i along c."]}, "run_times": {"this_property": ["r²SCAN single point with independent-particle optics (12 atoms, 324 k-points, 162-point k-mesh for the optics, 208 bands, k·p interpolation between the k-points): 2.7 min on 4 vCPUs (AMD EPYC)."]}}